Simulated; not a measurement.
{"formula": "K8At5Br3", "space_group": "R-3m", "property": "point defect", "of": {"defect": "interstitial Li"}, "method": {"name": "HSE06 supercell at one k-point, with the atoms held where r²SCAN+rVV10 left them after a search in PBEsol, and corrected for its size", "program": "VASP 6.6.1, with our DFT code for the band gap and the permittivities, and pydefect 0.10.1 for the correction", "known_error": "This sort of defect wasn't checked systematically, but donors' levels deeper than 0.1 eV were 0.3 eV from measured ones on average, and anion vacancies' 0.5 eV."}, "notes": ["Charges from +1 to −1 were calculated, in a supercell of 48 atoms whose images lie 9.8 Å apart. There, at one mean-value k-point, away from Γ, VASP relaxed seven defect structures with PBEsol, and then, with r²SCAN+rVV10, the best at each charge that the defect held. A relaxation stops, often at its first step in the second functional, once it is predicted to gain under 4 meV more in the first or 8 meV in the second, and that gain is counted. One that runs out of steps may have up to 50 meV left. The size correction (after Kumagai and Oba) uses a static permittivity of 5.1.", "Only its likeliest places were calculated, so a lower one may have been missed. Only the nearest neighbours are listed, so longer bonds may be left out.", "The remaining notes are on the crystal's structure and ground state.", "Nearly all the compounds of At from which the hull is built are copies of like elements' compounds, so a missing competing phase is likelier than usual.", "Spin–orbit coupling, left out unless a result names it, is strong in At. In our r²SCAN tests it raised four astatides' formation energies by 0.2 eV per At atom, lowered KAtF₄'s by as much, and narrowed the astatides' gaps by up to 0.9 eV.", "The gap in r²SCAN+rVV10 is typically 20 to 30% too narrow, by our tests.", "With spin–orbit coupling a gap in r²SCAN+rVV10 is usually too narrow, so it needn't be nearer the real one than the gap without."], "caution": "Some of these results are doubtful; see the notes after them.", "structure": {"cell": {"a": 9.811, "c": 24.129}, "sites": [["K", "6c", 0, 0, 0.2579], ["K", "18h", 0.1609, 0.8391, 0.5891], ["At", "3a", 0, 0, 0], ["At", "3b", 0, 0, 0.5], ["At", "9d", 0.5, 0, 0.5], ["Br", "9e", 0.5, 0, 0]], "relaxed_in": "r²SCAN+rVV10", "starting_structure": "a guess, made by putting other elements into another crystal's structure, with its cell estimated from like compounds, by learned potentials and a fit to DFT's volumes"}, "values": {"host_band_gap_eV": 4.01, "stable_charges": [1, 0], "transition_levels": [{"charges": "+1/0", "above_valence_band_eV": 3.85, "below_conduction_band_eV": 0.16, "kind": "shallow donor"}]}, "ground_state": {"method": "r²SCAN+rVV10", "program": "our DFT code", "energy_above_hull_meV_per_atom": 15, "magnetic_order": "none"}, "notes_on_the_results": {"notes": ["VASP then ran HSE06 on two of the defect's structures and on the perfect cell, with the atoms held. Those are the states that were stable in r²SCAN or might become so, and the hybrid hasn't tested any other charge. The valence-band top is the perfect cell's highest level, moved by r²SCAN's step from its k-point to the true top, and the gap of 4.0 eV is HSE06's by our DFT code. These values leave out spin–orbit coupling, which narrows the ground state's gap by 0.81 eV.", "As the Fermi level rises through the gap, the defect's charge goes from +1 to 0. (+1/0) is shallow: no deeper state of its electron was found, and a hydrogen-like model with a calculated band mass of 0.31 free-electron masses binds it by roughly 0.16 eV. No negative state was found to be stable in the gap.", "Counting from the valence-band top, the study from r²SCAN+rVV10's energies, in the same gap, has (+1/0) shallow, about 0.16 eV from the conduction-band bottom by a hydrogen-like model.", "At a charge of +1, it has 4 At at 2.84 to 2.93 Å and 3 K at 3.44 Å.", "A shallow level's depth isn't the hybrid's own, since the model takes its mass and permittivity from the study in r²SCAN. HSE06 often makes so wide a gap too narrow, by a few tenths of an eV or, in the widest, by over 2 eV, so levels may lie further from one edge or both than is given, and one just inside the true gap may be missed."]}, "run_times": {"this_property": ["Our DFT code, r²SCAN single point, 2 runs (16 atoms): 23 s (16 k-points) and 52 s (4×4×4 k-mesh) on 4 vCPUs (Intel Xeon).", "Our DFT code, r²SCAN single point with band energies (16 atoms, 16 k-points, bands at 26 k-points): 18 s on 16 vCPUs (Intel Xeon).", "Our DFT code, r²SCAN single point with band energies, 2 runs (16 atoms): 22 s (16 k-points, bands at 3 k-points) and 43 s (3×3×3 k-mesh, bands at 4 k-points) on 4 vCPUs (Intel Xeon).", "Our DFT code, HSE06 single point (16 atoms, 2×2×2 k-mesh): 39 s on 16 vCPUs (AMD EPYC).", "Our DFT code, r²SCAN DFPT Γ-point phonons, permittivity and Born charges with their ground state (16 atoms, 16 k-points, 144-point k-mesh for the field's response in a reduced basis): 12 min on 16 vCPUs (Intel Xeon).", "pydefect, finite-size charge corrections, 8 runs: 2 to 3 s each on 4 vCPUs, summing to 20 s.", "Its runs, timed or not, include those on the perfect crystal, and the semilocal search for the defect's structures."]}}